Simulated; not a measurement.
{"formula": "Tl3LaPu2Se6", "space_group": "C2/m", "property": "Bader charges", "method": {"name": "r²SCAN+rVV10, with Bader's analysis of the density", "program": "our DFT code", "known_error": "In our tests on over 100 crystals, our DFT code's and VASP's mean charges of an element differed by 0.01 e in the median, and by about 0.3 e at most, in perchlorates, where our DFT code's match a calculation with all the electrons."}, "notes": ["A Bader charge is not an oxidation state: in a salt it's usually smaller, and in an alloy it also counts how the atoms share the space.", "Our own script averages the atoms' charges, and gives any maximum of the density on a bond between two like atoms of a non-metal or metalloid to those atoms.", "The values leave out spin–orbit coupling.", "The remaining notes are on the crystal's structure and ground state.", "A partly filled 5f shell has several states in r²SCAN, and a calculation can end in one that is up to 0.1 eV per atom above the lowest, with another gap and another ranking of the magnetic orders.", "r²SCAN puts the filled 5f levels of plutonium too high and the empty ones too low, so the real gap may be much wider than r²SCAN's.", "r²SCAN+rVV10 can choose the wrong magnetic order, or give one to a crystal that really has none."], "caution": "The crystal's structure or ground state is in some doubt; see the notes after the results.", "structure": {"cell": {"a": 7.482, "b": 12.864, "c": 7.993, "beta": 108.05}, "sites": [["Tl", "2a", 0, 0, 0], ["Tl", "4g", 0, 0.3348, 0], ["La", "2d", 0, 0.5, 0.5], ["Pu", "4h", 0, 0.1669, 0.5], ["Se", "4i", 0.2291, 0, 0.7089], ["Se", "8j", 0.2406, 0.3295, 0.7117]], "relaxed_in": "r²SCAN+rVV10", "starting_structure": "a calculated one from the Alexandria database"}, "values": {"mean_charges_e": {"Tl": 0.56, "La": 1.82, "Pu": 1.72, "Se": -1.16}, "mean_basin_volumes_Å3": {"Tl": 31.6, "La": 22.1, "Pu": 21.8, "Se": 34.2}}, "ground_state": {"method": "r²SCAN+rVV10", "program": "our DFT code", "energy_above_hull_meV_per_atom": 0, "magnetic_order": "antiferromagnetic"}, "notes_on_the_results": {"notes": ["The remaining notes are on the crystal's structure and ground state.", "The ground state's moments on plutonium are the spins alone, without the orbital moments that spin–orbit coupling brings. The real moments on plutonium, and their order, may be quite different, or they may vanish.", "The ground state's band edges weren't searched for again with spin–orbit coupling, so its gap with that may be too wide."]}, "run_times": {"this_property": ["Our DFT code, r²SCAN+rVV10 single point with Bader charges (24 atoms, 72 k-points, spin-polarised): 5.2 min on 16 vCPUs (Intel Xeon)."]}}